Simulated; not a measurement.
{"formula": "FeSe", "space_group": "P4/nmm", "property": "relaxed structure and ground state", "method": {"name": "r²SCAN+D4", "program": "dft", "in_general": "The crystal is relaxed with density functional theory in a plane-wave PAW code, using r²SCAN+D4, with spin. That is r²SCAN, a meta-GGA functional, with the D4 correction for dispersion forces. DFT starts from a learned potential's guess (PET-MAD or PET-OMat) where that lies near the starting structure, and from the starting structure too where the guess goes far. A few collinear magnetic orders are tried wherever a moment survives, and the relaxation keeps the starting symmetry unless such an order lowers it. All this is at 0 K, for perfectly ordered crystals, without zero-point energy, spin–orbit coupling or a Hubbard U. D4 adds an attraction between pairs of atoms, whose strength goes by their elements, their numbers of neighbours and their estimated charges, and a term for triples. For many elements the pairs' strength can change abruptly with the number of neighbours, which put steps of up to 40 meV per atom in the energies of their measured crystals as we scaled the cells. Such steps turned up with Be, Na, Mg, K, Ca, Cr, Mn, Fe, Co, Ni, Rb, Sr, Tc, Ru, Pd, In, Sn, Cs, Ba, Eu, Re, Os, Tl and Pb, though seldom with some of them. Smaller ones, of up to about 7 meV per atom, also turned up with some of the other elements, most often Mo and W."}, "notes": ["The dispersion term of r²SCAN+D4 can change abruptly with an atom's number of neighbours. As we scaled measured crystals' cells, this put steps of up to 39 meV per atom in the energies of some with Fe. We didn't check this crystal or its elements' references for such a step. One could make its cell and energy wrong."], "caution": "Some of these results are doubtful; see the notes after them.", "structure": {"origin_choice": 2, "cell": {"a": 3.919, "c": 5.559}, "sites": [["Fe", "2a", 0.75, 0.25, 0], ["Se", "2c", 0.25, 0.25, 0.2572]], "relaxed_in": "r²SCAN+D4", "starting_structure": "a measured one from the Crystallography Open Database", "before_relaxation": {"space_group": "P4/nmm", "origin_choice": 2, "cell": {"a": 3.774, "c": 5.522}, "sites": [["Fe", "2a", 0.75, 0.25, 0], ["Se", "2c", 0.25, 0.25, 0.2653]]}}, "values": {"volume_Å3_per_atom": 21.35, "density_g_per_cm3": 5.24, "formation_energy_eV_per_atom": -0.399, "band_gap_eV": 0.65, "least_direct_gap_eV": 0.68, "magnetic_order": "antiferromagnetic", "net_spin_moment_μB_per_formula_unit": 0.0, "largest_atomic_spin_moment_μB": 3.05}, "measured": ["Measured at 295 K: a = 3.774 Å and c = 5.522 Å (Greenfield et al., Chemistry of Materials, 2014; COD 4002152). The relaxed volume is 8.6% larger. In the measured cell, the relaxed fractional coordinates put every atom within 0.05 Å of its measured place."], "notes_on_the_results": {"notes": ["Relaxed FeSe: space group P4/nmm, 4 atoms in the primitive cell, 21.35 Å³ per atom, 5.24 g/cm³", "Neighbours: Fe has 4 Se at 2.43 Å and 4 Fe at 2.77 Å [FeSe₄ tetrahedron]. Se has 4 Fe at 2.43 Å.", "The strongest bonds, judged by their lengths, form layers, and the shortest contact between those is Se–Se at 3.87 Å.", "DFT ends in this structure both from the starting structure and from a learned potential's guess.", "Formation energy: −0.399 eV per atom, from ferromagnetic bcc Fe (space group Im-3m) and trigonal Se (space group P3_121).", "Magnetism: undecided, since the states that were compared may fill their orbitals differently. The results here are for the one that ends lowest, which is antiferromagnetic, with no net moment. Spins are opposed in half of the Fe–Fe pairs at 2.77 Å and in all at 3.92 Å. The spins form alternating (111) layers, 2.5 Å apart. The moments within atomic spheres, whose radii are about 0.4 of each atom's shortest bond and so grow with it, are Fe ±3.05 μB.", "This is the lowest state found from 19 collinear starts. On one structure close to the final one, rougher runs with fewer k-points give the states these energies in meV per Fe, by the share of Fe–Fe pairs that are opposed: this order (half at 2.77 Å and all at 5.60 Å), −359; half at 2.77 Å and none at 5.60 Å, −356; all at 2.77 Å and all at 5.60 Å, −157; all at 2.77 Å and none at 5.60 Å, −156; parallel, 0. With each relaxed and with the full k-points, this state lies 376 meV per Fe below parallel spins. The list leaves out further states, from −0.5 up. In the list, the state at 0 is a metal.", "This order drops a symmetry axis through the Fe ions, whose partly filled d level can then take a filling of its orbitals that parallel spins may have missed. So its difference from parallel spins may not be a coupling of the spins and isn't counted as one, and the order is in doubt.", "This order strains the crystal by up to 2.6%, which is averaged out in the structure above.", "Band gap (r²SCAN+D4): 0.65 eV, indirect. The least direct gap is 0.68 eV. That is in the zone of the magnetic cell, which is twice as large as the crystal's primitive cell and folds its bands."], "on_the_method": {"caveats": ["This order drops a symmetry axis through the Fe ions, whose partly filled d level can then take a filling of its orbitals that parallel spins may have missed. So its difference from parallel spins may not be a coupling of the spins and isn't counted as one, and the order is in doubt."]}}, "run_times": {"this_calculation": ["r²SCAN+D4 single point, 38 runs: from 3 s (4 atoms, 392 k-points, light settings) to 29 s (8 atoms, 216 k-points, spin-polarised, light settings) on 4 vCPUs, summing to 6.4 min.", "r²SCAN+D4 single point, 8 runs (spin-polarised, light settings): from 8 s (8 atoms, 250 k-points) to 23 s (16 atoms, 128 k-points) on 16 vCPUs, summing to 2.1 min.", "r²SCAN+D4 relaxation, 7 runs (4 atoms): from 7 s (500 k-points, 6 steps) to 51 s (490 k-points, spin-polarised, 10 steps) on 4 vCPUs, summing to 2.3 min.", "r²SCAN+D4 relaxation, 28 runs (spin-polarised): from 5 s (8 atoms, 120 k-points, 2 steps) to 91 s (16 atoms, 135 k-points, 10 steps) on 16 vCPUs, summing to 10 min.", "r²SCAN+D4 single point (16 atoms, 96 k-points, spin-polarised, light settings): 30 s on 16 vCPUs (AMD EPYC).", "r²SCAN+D4 single point with band energies (8 atoms, 240 k-points, bands at 127 k-points, spin-polarised): 10 s on 16 vCPUs (AMD EPYC).", "r²SCAN+D4 single point with band energies, 2 runs (8 atoms, 240 k-points, spin-polarised): 9 s (bands at 31 k-points) and 17 s (bands at 17 k-points) on 4 vCPUs (AMD EPYC).", "Together these used 4.0 vCPU-hours."]}}